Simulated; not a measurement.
{"formula": "SrCaCr(PO4)2", "space_group": "P-1", "property": "dielectric response", "method": {"name": "r²SCAN+U (U = 1 eV on Cr) finite displacements for the vibrations and the Born charges, by forces and Berry phases, and HSE06 perturbation theory for the electronic permittivity, at 0 K, in its magnetic order", "program": "dft", "known_error": "In our tests of this method on magnetic insulators in which HSE06 gave a value, most of them with a U, the electronic permittivity was typically 5% from the measured one (12 crystals, whose mean errors reached 10%), and the static one typically 7% (15, many measured at room temperature, whose mean errors reached 21%)."}, "notes": ["Perturbation theory here doesn't take r²SCAN with spin, so the electronic permittivity is HSE06's, on the same structure.", "The indices and the reflectance, at normal incidence, hold well below the gap and above the vibrations, and the polarisability is by Clausius and Mossotti's relation. A single permittivity is a mean over directions, and the single index and the reflectance follow from the mean electronic permittivity. The principal indices are listed lowest first, and the birefringence is their spread.", "Tensors have x along a and y in the plane of a and b, and a Born tensor is that of the atom at its site's listed position, with a row for each direction of the field. An element's sites are numbered in the structure's order.", "The listed frequencies are harmonic, at Γ and transverse, with each degenerate set given once. Stability away from Γ wasn't calculated.", "The remaining notes are on the crystal's structure and ground state.", "In our tests on oxides, the gap in r²SCAN with a U missed measured ones by 0.5 eV on average, and was about as often too wide as too narrow.", "r²SCAN+U can choose the wrong magnetic order, or give one to a crystal that really has none."], "values": {"static_permittivity": 8.39, "electronic_permittivity": 2.89, "ionic_permittivity": 5.5, "refractive_index": 1.7, "principal_refractive_indices": [1.678, 1.698, 1.724], "birefringence": 0.046, "reflectance_below_the_gap": 0.067, "electronic_polarisability_Å3_per_formula_unit": 15.2, "static_permittivity_tensor": [[9.24, -1.24, -0.03], [-1.24, 8.87, -0.05], [-0.03, -0.05, 7.06]], "electronic_permittivity_tensor": [[2.94, -0.03, 0.04], [-0.03, 2.89, -0.03], [0.04, -0.03, 2.84]], "born_charges_e": [{"site": "Sr", "mean": 2.64, "tensor": [[2.47, 0.05, 0.01], [0.05, 2.48, 0.05], [0.09, -0.01, 2.97]]}, {"site": "Ca", "mean": 2.43, "tensor": [[2.63, -0.12, -0.04], [-0.07, 2.59, 0.21], [-0.06, 0.12, 2.06]]}, {"site": "Cr", "mean": 2.14, "tensor": [[2.06, 0.48, 0.18], [0.48, 1.98, -0.33], [0.16, -0.08, 2.39]]}, {"site": "P1", "mean": 3.52, "tensor": [[3.45, 0.02, -0.02], [-0.25, 3.88, 0.19], [-0.14, -0.3, 3.24]]}, {"site": "P2", "mean": 3.49, "tensor": [[3.9, 0.36, 0.36], [0.15, 3.19, -0.13], [0.18, -0.24, 3.38]]}, {"site": "O1", "mean": -1.76, "tensor": [[-1.43, -0.08, -0.08], [-0.06, -1.78, -0.94], [-0.02, -0.66, -2.07]]}, {"site": "O2", "mean": -1.77, "tensor": [[-2.33, -0.25, 0.3], [-0.23, -1.43, -0.02], [0.38, 0.1, -1.55]]}, {"site": "O3", "mean": -1.79, "tensor": [[-2.12, -0.69, 0.51], [-0.5, -1.68, 0.45], [0.38, 0.53, -1.58]]}, {"site": "O4", "mean": -1.8, "tensor": [[-1.15, 0.03, 0.13], [0.01, -2.68, 0.56], [0.15, 0.5, -1.56]]}, {"site": "O5", "mean": -1.71, "tensor": [[-1.4, -0.09, -0.29], [-0.05, -1.35, 0.43], [-0.27, 0.44, -2.36]]}, {"site": "O6", "mean": -1.78, "tensor": [[-2.11, 0.11, -0.48], [0.13, -1.39, -0.02], [-0.52, 0.11, -1.83]]}, {"site": "O7", "mean": -1.79, "tensor": [[-2.34, 0.21, -0.33], [0.2, -1.68, -0.07], [-0.22, -0.1, -1.34]]}, {"site": "O8", "mean": -1.83, "tensor": [[-1.62, -0.03, -0.23], [0.12, -2.13, -0.4], [-0.12, -0.41, -1.73]]}], "infrared_active_frequencies_cm-1": [99, 114, 121, 145, 158, 168, 173, 189, 197, 215, 220, 247, 257, 267, 276, 303, 318, 370, 420, 428, 464, 495, 547, 552, 554, 561, 622, 632, 910, 956, 962, 969, 1010, 1043, 1066, 1116], "permittivity_that_each_adds": [0.12, 0.7, 0.34, 0.42, 0.4, 0.6, 0.29, 0.11, 0.02, 0.24, 0.24, 0.08, 0.1, 0.05, 0.41, 0.03, 0.29, 0.15, 0.01, 0.01, 0.03, 0.01, 0.05, 0.04, 0.09, 0.02, 0.05, 0.04, 0.06, 0.03, 0.03, 0.12, 0.12, 0.08, 0.05, 0.07], "other_optical_frequencies_cm-1": [80, 98, 103, 119, 124, 134, 156, 168, 170, 185, 192, 209, 218, 231, 245, 267, 273, 287, 294, 323, 347, 406, 431, 459, 491, 546, 559, 566, 578, 620, 637, 903, 955, 964, 991, 1018, 1058, 1071, 1161], "highest_polar_longitudinal_frequency_cm-1": 1181}, "structure": {"cell": {"a": 5.87, "b": 6.677, "c": 9.322, "alpha": 107.83, "beta": 105.42, "gamma": 95.33}, "sites": [["Sr", "2i", 0.1939, 0.1989, 0.4257], ["Ca", "2i", 0.4665, 0.5813, 0.8282], ["Cr", "2i", 0.1373, 0.8469, 0.037], ["P", "2i", 0.131, 0.5914, 0.2738], ["P", "2i", 0.3622, 0.0273, 0.7886], ["O", "2i", 0.1086, 0.4063, 0.117], ["O", "2i", 0.0704, 0.4552, 0.658], ["O", "2i", 0.1859, 0.9081, 0.8465], ["O", "2i", 0.1184, 0.8, 0.2374], ["O", "2i", 0.2413, 1.0032, 0.6181], ["O", "2i", 0.381, 0.5931, 0.3827], ["O", "2i", 0.4152, 0.0883, 0.1961], ["O", "2i", 0.4594, 0.2632, 0.8994]], "relaxed_in": "r²SCAN+U (U = 1 eV on Cr)", "starting_structure": "a calculated one from the Materials Project"}, "ground_state": {"method": "r²SCAN+U", "program": "dft", "energy_above_hull_meV_per_atom": 34, "magnetic_order": "antiferromagnetic"}, "notes_on_the_results": {"notes": ["Of the 5.50 that the ions add to the mean permittivity, 0.70 comes from the vibration at 114 cm⁻¹ (kinetic energy 56% O and 24% Sr) and 0.60 from that at 168 cm⁻¹ (50% Sr and 35% O). The lowest vibration that adds 0.1 or more is at 99 cm⁻¹ (49% Sr, 25% O and 19% Ca), and adds 0.12. The polar vibrations' mean frequency, weighted by what each adds and taken over inverse squares, is 172 cm⁻¹.", "The lowest optical vibration's kinetic energy is 46% Sr, 32% O and 12% Ca, and the highest one's 57% O and 43% P.", "The structure's symmetry forbids piezoelectricity.", "For comparison, the crystal was relaxed again and calculated wholly in PBEsol, with a U of 2.8 eV on Cr. Its volume there is 0.2% smaller. Its gap on the k-mesh is then 3.07 eV. That gives a mean electronic permittivity of 3.18 and a static one of 8.96, with the lowest vibration at 75 cm⁻¹. That relaxation, and any run in PBEsol with phonons or Berry phases, count in this record's times, but not in its values."]}, "run_times": {"this_property": ["r²SCAN+U finite-difference Γ-point phonons with their ground state (26 atoms, 36 k-points, spin-polarised): 22 min on 16 vCPUs (AMD EPYC).", "r²SCAN+U single point with Berry-phase polarisation, 79 runs (26 atoms, 48 k-points, spin-polarised): 15 to 74 s each on 16 vCPUs, summing to 34 min.", "HSE06 single point (26 atoms, 12 k-points, spin-polarised): 3.5 min on 16 vCPUs (Intel Xeon).", "HSE06 DFPT permittivity and Born charges with their ground state (26 atoms, 12 k-points, further k-points of its own for the field's response, spin-polarised): 4.6 min on 32 vCPUs (AMD EPYC).", "PBEsol+U single point, 3 runs (26 atoms, spin-polarised): from 12 s (36 k-points) to 47 s (140 k-points) on 16 vCPUs (AMD EPYC), summing to 74 s.", "PBEsol+U search for the lowest filling of the orbitals (26 atoms, 12 k-points, spin-polarised, light settings): 30 s on 4 vCPUs (Intel Xeon).", "PBEsol+U relaxation (26 atoms, 36 k-points, spin-polarised, 7 steps): 31 s on 16 vCPUs (AMD EPYC).", "PBEsol+U single point with band energies, 2 runs (26 atoms, 140 k-points, spin-polarised): 74 s (bands at 76 k-points) and 1.9 min (bands at 150 k-points) on 16 vCPUs (AMD EPYC).", "PBEsol+U DFPT Γ-point phonons, permittivity and Born charges with their ground state (26 atoms, 36 k-points, further k-points of its own for the field's response, spin-polarised): 3.0 min on 16 vCPUs (AMD EPYC).", "Together these used 20 vCPU-hours."]}}